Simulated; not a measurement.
{"property": "formation energy and charge levels of a defect in a 2D semiconductor or insulator", "host": "monolayer MoTe₂ (2H)", "formula": "MoTe2", "defect": "Hf on a site of Mo", "symbol": "Hf_Mo", "series": ["Atoms on a site of Mo, in monolayer MoTe₂, with what is put in changing", "Monolayers with Hf on the site of a cation, with the host changing"], "method": "Plane-wave PAW DFT in our DFT code, on a free-standing monolayer that repeats only in its plane, with no symmetry and no vibrations. r²SCAN+rVV10 made 64 rough relaxations in a cell of 36 sites at one k-point, from different sites, remade bonds, random moves and net spins, and from the lowest neutral shapes among 120 relaxations in the learned potential PET-MAD and in another. r²SCAN+rVV10 relaxed the lowest few at each charge in the main cell of 108 sites at Γ, and HSE06, which has no dispersion here, relaxed the lowest few of those, and each charge's shape at the next. r²SCAN+rVV10 also tried HSE06's lowest. rev-vdW-DF2 relaxed only r²SCAN+rVV10's lowest, or failing that HSE06's. Each of these three functionals has its own lattice, which is held. Forces were brought under 0.025 eV/Å. The charges from −2 to +2 were tried. The screened hybrid is a single point on HSE06's structure. It is r²SCAN with a share of exact exchange that follows the sheet's calculated screening, from 5% at short range to 100% at long range. Spin–orbit coupling is only in the values that name it, which are single points with any moment along the normal. Each listed charge's lowest state in the main cell was tested by our DFT code's search for lower electronic states. A charged cell is corrected to a lone defect by our own form of the dielectric-slab correction (after Komsa and others, Phys. Rev. X 4, 031044), with r²SCAN+rVV10's static polarisabilities and the far atoms' potentials.", "lab_check_and_known_error": "This kind missed its lab check for levels, sites and ionisation energies, and passed it for the type of doping. The levels were measured by tunnelling in Mo and W dichalcogenides on substrates, while these sheets are free, and are themselves uncertain by 0.1 to 0.35 eV. With spin–orbit shifts added, HSE06's one-electron levels missed 21 measured depths by 0.30 eV on average (14% of the gap, against a mark of 10%), mostly by being shallower, and ordered 87% of clearly different pairs rightly. Its charge transition levels missed 12 by 0.29 eV (15%), the screened hybrid's by 0.27 (14%), and both ordered only 55% rightly. HSE06 had the measured type of doping in 24 of 26 cases, and the site, shape or spin in 10 of 14, some of them measured on thicker crystals, and two hosts' ionisation energies missed by 3% on average. Before doubtful measurements were set aside those were 25 of 29, 10 of 15 and, for three hosts, 6%. No formation energy was checked against a measurement. In r²SCAN+rVV10, and mostly in Mo and W dichalcogenides, a cell about twice as large moved formation energies and levels by 0.02 eV on average (under 1% of the mean energy or gap), though a shallow carrier's can move by 0.2. In that functional VASP repeated 49 formation energies to 0.02 eV on average (0.7% of their mean size), and 99 levels to under 0.01 eV (0.3% of the gap). In 59 cases from across this kind, a search with three times the starts found an HSE06 state that was over 0.1 eV lower (4% of a typical gap) at 10 of 195 charges, by up to 0.85 eV, though at none in a Mo or W dichalcogenide.", "definitions": "A defect counts as named while its guests stay near their sites and no other atom leaves its own by most of a bond. Other defects of the same atoms, such as swaps, weren't searched in full. Charge transition levels are thermodynamic, between the lowest shapes and spins found at each charge, and include the weakly screened energy of charging a sheet in vacuum. Of the band gaps, only the screened hybrid's and G₀W₀'s have that energy too, so a level just beyond another method's edge (a negative depth) can be inside a free sheet's gap. The screened hybrid's depths can be a few tenths of an eV too large, as its gap is mostly wider than G₀W₀'s and lacks spin–orbit coupling. A substrate or a dielectric would narrow the gap, and make donors and acceptors shallower. A carrier spreads over the cell if its mean weight on the outer half of the atoms is over 60% of that on all. A charge that is only such a carrier isn't counted, and a method that doesn't hold a charge has no value for its levels. A defect that is positive at mid-gap acts as a donor, and one that is negative as an acceptor, while a neutral one may still be a deep trap. There two charges are given where a level lies within 0.1 eV, and a neutral defect's spread carrier counts as given up. The screening length is 2π times the in-plane polarisability. One-electron levels are Kohn–Sham eigenvalues above that method's valence band, aligned by the far atoms with no charge correction. They're among the ten bands on either side of the last filled one, less those that spread over the cell. Without spin or spin–orbit coupling each holds two electrons. HSE06's solid reservoirs have r²SCAN+rVV10's cells, which are scaled to its own minimum unless they hold layers, chains or molecules. In a limit that is rich in one of the host's elements, the monolayer sets the other's, and no further compound is considered. A method in which the monolayer is unstable against its elements has no such limits. Heights count from the bent sheet, and nearest atoms are in Å from the defect's middle, with z along the normal. Moments are Hirshfeld's. A small v is a vacancy.", "notes": ["Hf_Mo(+1) has another spin within 0.05 eV in HSE06, so its spin is undecided.", "Hf_Mo(+1) ended with other moments in r²SCAN+rVV10 with spin–orbit coupling than it started with.", "Hf_Mo(0) has another spin within 0.05 eV in HSE06, so its spin is undecided.", "Hf_Mo(0) ended with other moments in r²SCAN+rVV10 with spin–orbit coupling than it started with.", "At the charge +2, HSE06 didn't hold a further hole at the defect.", "In HSE06 the charge +1 is stable over less than 0.15 eV, which is within the method's error."], "host_values": {"lattice_constants_Å": {"HSE06": [3.512], "r²SCAN+rVV10": [3.54], "rev-vdW-DF2": [3.538]}, "bonds_in_HSE06_Å": {"Mo–Te": [2.7]}, "band_gap_eV": {"HSE06": 1.57, "screened hybrid": 1.9, "r²SCAN+rVV10": 1.17, "rev-vdW-DF2": 1.11, "r²SCAN+rVV10 with spin–orbit coupling": 1.04, "G₀W₀ from r²SCAN, on HSE06's structure": 1.67}, "valence_band_from_the_vacuum_eV": {"HSE06": -5.22, "screened hybrid": -5.4, "r²SCAN+rVV10": -5.08, "rev-vdW-DF2": -5.08, "r²SCAN+rVV10 with spin–orbit coupling": -4.95}, "static_screening_length_in_r²SCAN+rVV10_Å": 67.6, "carriers_trapped_by_the_perfect_sheet": {"about": "In the same cells and methods, the sheet with no defect was searched for a pair of holes or of electrons that traps itself, from joined atoms and broken bonds, and in HSE06 for a single carrier, from a few distortions. A positive depth means that they are lower trapped than in the band, and a negative one that the state is metastable. No barrier to trapping was calculated, and none of this was checked against a measurement.", "states": [{"carriers": "an electron", "structure_in_HSE06": "No bond is made or broken. The largest moment is 0.78 μB, on Mo.", "transition": "(0/-1)", "below_the_conduction_band_eV": {"HSE06": -0.06, "screened hybrid": 0.02}}, {"carriers": "two electrons", "structure_in_HSE06": "No bond is made or broken. The largest moment is 0.80 μB, on Mo.", "transition": "(0/-2)", "below_the_conduction_band_eV": {"HSE06": -0.33, "screened hybrid": -0.24}}]}, "formation_energy_eV_per_formula_unit": {"HSE06": -1.0, "r²SCAN+rVV10": -0.66, "rev-vdW-DF2": -0.53}}, "formation_energy_when_neutral_eV": {"from hcp Hf and bcc Mo": {"HSE06": -0.73, "r²SCAN+rVV10": -0.77, "rev-vdW-DF2": -0.52}, "on the two limits": "They are lower bounds, since a guest's own compounds with the host's elements may form first, which can raise them by several eV.", "Mo-rich, with Hf from hcp Hf": {"HSE06": -0.73, "r²SCAN+rVV10": -0.77, "rev-vdW-DF2": -0.52}, "Te-rich, with Hf from hcp Hf": {"HSE06": -1.73, "r²SCAN+rVV10": -1.43, "rev-vdW-DF2": -1.05}}, "charge_with_the_Fermi_level_at_mid_gap": {"HSE06": "-1", "screened hybrid": "-1", "r²SCAN+rVV10": "-1", "rev-vdW-DF2": "-1"}, "charges_stable_within_the_gap": {"HSE06": [1, 0, -1, -2], "screened hybrid": [1, 0, -1, -2]}, "charge_transition_levels": [{"transition": "(+1/0)", "from_the_vacuum_eV": {"HSE06": -5.19, "screened hybrid": -5.18, "r²SCAN+rVV10": -5.21, "rev-vdW-DF2": -5.28, "r²SCAN+rVV10 with spin–orbit coupling": -5.17}, "above_the_valence_band_eV": {"HSE06": 0.02, "screened hybrid": 0.22, "r²SCAN+rVV10": -0.13, "rev-vdW-DF2": -0.2, "r²SCAN+rVV10 with spin–orbit coupling": -0.23}, "below_the_conduction_band_eV": {"HSE06": 1.55, "screened hybrid": 1.68, "r²SCAN+rVV10": 1.3, "rev-vdW-DF2": 1.31, "r²SCAN+rVV10 with spin–orbit coupling": 1.26}}, {"transition": "(0/-1)", "from_the_vacuum_eV": {"HSE06": -4.59, "screened hybrid": -4.58, "r²SCAN+rVV10": -4.61, "rev-vdW-DF2": -4.68, "r²SCAN+rVV10 with spin–orbit coupling": -4.58}, "above_the_valence_band_eV": {"HSE06": 0.63, "screened hybrid": 0.81, "r²SCAN+rVV10": 0.46, "rev-vdW-DF2": 0.4, "r²SCAN+rVV10 with spin–orbit coupling": 0.37}, "below_the_conduction_band_eV": {"HSE06": 0.94, "screened hybrid": 1.09, "r²SCAN+rVV10": 0.71, "rev-vdW-DF2": 0.71, "r²SCAN+rVV10 with spin–orbit coupling": 0.67}}, {"transition": "(-1/-2)", "from_the_vacuum_eV": {"HSE06": -3.93, "screened hybrid": -3.92, "r²SCAN+rVV10": -3.96, "rev-vdW-DF2": -4.02, "r²SCAN+rVV10 with spin–orbit coupling": -3.93}, "above_the_valence_band_eV": {"HSE06": 1.29, "screened hybrid": 1.48, "r²SCAN+rVV10": 1.11, "rev-vdW-DF2": 1.06, "r²SCAN+rVV10 with spin–orbit coupling": 1.02}, "below_the_conduction_band_eV": {"HSE06": 0.28, "screened hybrid": 0.43, "r²SCAN+rVV10": 0.06, "rev-vdW-DF2": 0.05, "r²SCAN+rVV10 with spin–orbit coupling": 0.02}}], "agreement_of_the_methods": "HSE06, r²SCAN+rVV10 and rev-vdW-DF2 agree on the sign of the formation energy from the elements, and span 0.25 eV, or 32% of the largest. HSE06, screened hybrid, r²SCAN+rVV10 and rev-vdW-DF2 agree on its charge at mid-gap. From the vacuum, the 4 functionals' (+1/0) levels span 0.10 eV, or 6% of HSE06's gap. From the vacuum, the 4 functionals' (0/-1) levels span 0.10 eV, or 6% of HSE06's gap. From the vacuum, the 4 functionals' (-1/-2) levels span 0.10 eV, or 6% of HSE06's gap.", "states": [{"charge": 1, "method": "HSE06", "net_spin_μB": 3, "structure": "One Hf lies on a site of Mo, with 6 Te at 2.83 Å and 6 Mo at 3.65 Å.", "largest_moments_μB": ["Mo 0.46", "Mo 0.46", "Mo 0.46", "Mo 0.46", "Mo 0.46", "Mo 0.46", "Hf 0.20"], "Bader_charges_e": ["Hf +1.71"], "one_electron_levels_in_the_gap_eV": {"HSE06": ["1.03: up, empty, 74% on Mo, 26% on Te", "1.53 (×2): up, empty, 57% on Mo, 42% on Te", "0.61: down, empty, 59% on Mo, 29% on Te, 11% on Hf", "0.65 (×2): down, empty, 65% on Mo, 28% on Te, 7% on Hf"], "r²SCAN+rVV10 with spin–orbit coupling": ["0.13 (×2): empty", "0.21: empty", "0.84: empty", "0.99: empty"]}, "charge_correction_eV": 0.63, "nearest_atoms": ["Hf 0.00 0.00 0.00", "Te 0.00 2.17 -1.82", "Te -1.88 -1.08 -1.82", "Te 1.88 -1.08 -1.82", "Te 0.00 2.17 1.82", "Te 1.88 -1.08 1.82", "Te -1.88 -1.09 1.82", "Mo 3.64 -0.05 0.00", "Mo -3.65 -0.05 0.00", "Mo 1.86 -3.13 0.00", "Mo -1.78 3.18 0.00", "Mo 1.78 3.18 0.00", "Mo -1.86 -3.13 0.00"], "next_states_found": [{"higher_by_eV": {"HSE06": 0.02}, "net_spin_μB": 1, "structure": "One Hf lies on a site of Mo, with 6 Te at 2.83 Å and 6 Mo at 3.65 Å. Its moments are opposed (a broken-symmetry state), so this isn't a true gap between multiplets."}]}, {"charge": 0, "method": "HSE06", "net_spin_μB": 2, "structure": "One Hf lies 0.05 Å sideways from a site of Mo, with 6 Te at 2.81 (×4) and 2.85 (×2) Å and 6 Mo at 3.53 (×2), 3.63 (×2) and 3.69 (×2) Å.", "largest_moments_μB": ["Mo 0.52", "Mo 0.52", "Mo 0.48", "Mo 0.48", "Hf 0.13", "Mo 0.09", "Mo 0.09"], "Bader_charges_e": ["Hf +1.69"], "one_electron_levels_in_the_gap_eV": {"HSE06": ["1.17: up, empty, 70% on Mo, 29% on Te", "1.55: up, empty, 58% on Mo, 40% on Te", "0.69: down, empty, 61% on Mo, 29% on Te, 10% on Hf", "0.77: down, empty, 64% on Mo, 29% on Te, 7% on Hf"], "r²SCAN+rVV10 with spin–orbit coupling": ["0.23 (×2): empty", "1.00 (×2): empty"]}, "nearest_atoms": ["Hf 0.00 0.00 0.00", "Te -1.91 -1.10 -1.80", "Te -1.91 -1.10 1.80", "Te 1.82 -1.10 1.84", "Te 1.82 -1.10 -1.84", "Te -0.04 2.13 1.84", "Te -0.04 2.13 -1.84", "Mo 3.53 0.00 0.00", "Mo 1.76 3.06 0.00", "Mo 1.84 -3.13 0.00", "Mo -1.80 3.16 0.00", "Mo -1.92 -3.15 0.00", "Mo -3.69 -0.08 0.00"], "next_states_found": [{"higher_by_eV": {"HSE06": 0.02}, "net_spin_μB": 0, "structure": "One Hf lies on a site of Mo, with 6 Te at 2.82 (×4) and 2.84 (×2) Å and 6 Mo at 3.54 (×2), 3.63 (×2) and 3.69 (×2) Å. Its moments are opposed (a broken-symmetry state), so this isn't a true gap between multiplets."}, {"higher_by_eV": {"HSE06": 0.18}, "net_spin_μB": 0, "structure": "One Hf lies 0.11 Å sideways from a site of Mo, with 6 Te at 2.77 (×2) and 2.85 (×4) Å and 6 Mo at 3.42 (×2), 3.58 (×2) and 3.72 (×2) Å."}]}, {"charge": -1, "method": "HSE06", "net_spin_μB": 1, "structure": "One Hf lies 0.05 Å sideways from a site of Mo, with 6 Te at 2.80 (×2) and 2.83 (×4) Å and 6 Mo at 3.51 (×2), 3.58 (×2) and 3.68 (×2) Å.", "largest_moments_μB": ["Mo 0.53", "Mo 0.52", "Mo -0.12", "Mo -0.12", "Mo 0.10", "Mo 0.10", "Mo -0.08"], "Bader_charges_e": ["Hf +1.67"], "one_electron_levels_in_the_gap_eV": {"HSE06": ["0.10 (×2): up, filled, 70% on Mo, 26% on Te", "1.37: up, empty, 68% on Mo, 30% on Te", "0.07: down, filled, 63% on Mo, 29% on Te, 8% on Hf", "0.10: down, filled, 73% on Mo, 24% on Te", "0.84: down, empty, 62% on Mo, 29% on Te, 8% on Hf"], "r²SCAN+rVV10 with spin–orbit coupling": ["0.05: filled", "0.10: filled", "0.35: empty", "1.00: empty"]}, "charge_correction_eV": 0.66, "nearest_atoms": ["Hf 0.00 0.00 0.00", "Te 1.81 -1.04 1.87", "Te 1.81 -1.04 -1.87", "Te -0.04 2.17 -1.82", "Te -0.04 2.17 1.82", "Te -1.89 -1.05 -1.83", "Te -1.90 -1.05 1.83", "Mo 1.74 -3.05 0.00", "Mo 3.52 0.02 0.00", "Mo -1.83 -3.08 0.00", "Mo 1.76 3.13 0.00", "Mo -1.78 3.22 0.00", "Mo -3.68 -0.06 0.00"]}, {"charge": -2, "method": "HSE06", "net_spin_μB": 0, "structure": "One Hf lies on a site of Mo, with 6 Te at 2.82 Å and 6 Mo at 3.58 Å.", "Bader_charges_e": ["Hf +1.66"], "one_electron_levels_in_the_gap_eV": {"HSE06": ["0.10: filled, 61% on Mo, 30% on Te, 10% on Hf", "0.24 (×2): filled, 65% on Mo, 29% on Te, 6% on Hf"], "r²SCAN+rVV10 with spin–orbit coupling": ["0.06 (×4): filled", "0.22 (×2): filled"]}, "charge_correction_eV": 2.63, "nearest_atoms": ["Hf 0.00 0.00 0.01", "Te 0.00 2.13 -1.84", "Te 1.85 -1.06 -1.84", "Te -1.85 -1.06 -1.84", "Te 0.00 2.13 1.84", "Te -1.85 -1.07 1.84", "Te 1.85 -1.07 1.85", "Mo 1.81 -3.09 0.00", "Mo -1.81 -3.09 0.00", "Mo 3.58 -0.02 0.01", "Mo -1.77 3.11 0.00", "Mo 1.77 3.11 0.00", "Mo -3.58 -0.02 0.00"]}], "run_times": ["r²SCAN+rVV10 single point in our DFT code (36 atoms): 14 s on 4 vCPUs (AMD EPYC).", "r²SCAN+rVV10 rough relaxations of the search, up to eight in turn, in our DFT code, 16 runs (36 atoms): 54 to 1,427 s each on 4 vCPUs (AMD EPYC, Intel Xeon).", "relaxations with a learned potential, and not DFT (36 atoms): 9 s on one shared H100.", "relaxations with the learned potential PET-MAD, and not DFT (36 atoms): 121 s on 16 vCPUs (AMD EPYC).", "r²SCAN+rVV10 single point in our DFT code, 6 runs (108 atoms): 43 to 141 s each on 16 vCPUs (AMD EPYC).", "r²SCAN+rVV10 relaxation in our DFT code, 8 runs (108 atoms): 69 to 500 s each on 16 vCPUs (AMD EPYC, Intel Xeon).", "HSE06 single point in our DFT code (108 atoms): 14 s on one H100.", "HSE06 relaxation in our DFT code, 12 runs (108 atoms): 13 to 35 s each on one H200.", "HSE06 relaxation in our DFT code (108 atoms): 27 s on one H100.", "HSE06 search for a lower electronic state in our DFT code, 4 runs (108 atoms): 53 to 72 s each on one H200.", "r²SCAN+rVV10 search for a lower electronic state in our DFT code, 5 runs (108 atoms): 371 to 1,019 s each on 16 vCPUs (AMD EPYC).", "screened hybrid single point in our DFT code (108 atoms): 31 s on one H200.", "screened hybrid single point with a search for a lower electronic state in our DFT code, 4 runs (108 atoms): 51 to 148 s each on one H200.", "rev-vdW-DF2 single point in our DFT code (108 atoms): 26 s on 16 vCPUs (AMD EPYC).", "rev-vdW-DF2 relaxation with a search for a lower electronic state in our DFT code, 4 runs (108 atoms): 58 to 242 s each on 16 vCPUs (AMD EPYC).", "r²SCAN+rVV10 spin–orbit single point in our DFT code (108 atoms): 15 s on one H200.", "r²SCAN+rVV10 spin–orbit single point with a search for a lower electronic state in our DFT code, 4 runs (108 atoms): 20 to 132 s each on one H200."]}